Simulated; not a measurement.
{"formula": "Sc5InAl2", "space_group": "I4/mcm", "property": "plasma frequency and Fermi velocity", "method": {"name": "r²SCAN", "program": "The DFT code and BoltzTraP2 26.3.1", "known_error": "In our tests on 28 metals, its plasma frequencies missed the measured ones by 13% in the median and were mostly too high, most of all in the magnets Fe and FeSn, at 1.7 and 2.6 times the measured."}, "notes": ["BoltzTraP2 interpolated the bands from 148 irreducible k-points. The sums over the Fermi surface are at 300 K, without spin–orbit coupling. The plasma frequency is Drude's, unscreened. All electrons are taken to have one mean free path λ, which isn't calculated. Correlations that make electrons heavier are left out.", "These are the figures of the magnetic order that is given, and can change much with that order."], "caution": "The crystal's structure or ground state is in some doubt; see the notes after the results.", "values": {"plasma_frequency_eV": 1.92, "rms_fermi_velocity_1e5_m_per_s": 2.12, "resistivity_times_mean_free_path_1e-16_ohm_m2": 30.8, "lowest_plasma_frequency_eV": 1.8, "highest_plasma_frequency_eV": 1.99, "resistivity_times_mean_free_path_along_best_axis_1e-16_ohm_m2": 28.7, "resistivity_times_mean_free_path_along_worst_axis_1e-16_ohm_m2": 36.0, "spin_polarisation_of_current_percent": 16}, "structure": {"cell": {"a": 7.456, "c": 12.936}, "sites": [["Sc", "4c", 0, 0, 0], ["Sc", "16l", 0.1638, 0.6638, 0.1468], ["In", "4a", 0, 0, 0.25], ["Al", "8h", 0.372, 0.872, 0]], "relaxed_in": "r²SCAN", "starting_structure": "a calculated one from the Alexandria database"}, "ground_state": {"method": "r²SCAN", "program": "dft", "energy_above_hull_meV_per_atom": 46, "magnetic_order": "ferromagnetic", "kind_of_order_is_decided_in_this_method": false}, "notes_on_the_results": {"notes": ["The plasma frequency is 1.99 eV in the ab plane and 1.80 along c, with a root mean square of 1.92.", "The resistivity times λ is 28.7 × 10⁻¹⁶ Ω m² in the ab plane and 36.0 along c, with a harmonic mean of 30.8.", "The mean plasma frequency is 1.46 eV for the majority spin and 1.25 eV for the minority spin, which add in squares. In these sums the two spins have 0.32 and 0.39 states per eV and atom, with root-mean-square velocities of 2.39 and 1.86 × 10⁵ m/s. With one relaxation time, the current's spin polarisation is 16%, in favour of the majority spin.", "The remaining notes are on the crystal's structure and ground state.", "The magnetic order is undecided, since a rougher run with opposed spins, which are slight within the atomic spheres, ended near or below parallel spins and wasn't followed up. DFT often gives a metal weak moments that the real one lacks, so this one's may not be real."]}, "run_times": {"this_property": ["r²SCAN single point with band energies, 5 runs (16 atoms, 245 k-points, spin-polarised): from 25 s (bands at 27 k-points) to 90 s (bands at 320 k-points) on 16 vCPUs (AMD EPYC), summing to 4.7 min.", "BoltzTraP2, band interpolation and Boltzmann transport, 3 runs (16 atoms): from 6 s (25 bands, 27 irreducible k-points) to 9 s (26 bands, 148 irreducible k-points) on 4 vCPUs (AMD EPYC), summing to 21 s.", "Together these used 76 vCPU-minutes."]}}